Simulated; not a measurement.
{"formula": "Th(SO4)(TeO3)", "space_group": "P2_1/c", "property": "band gap", "method": {"name": "HSE06, without phonons or spin–orbit coupling, but for the values that name the coupling", "program": "dft", "known_error": "In our tests on crystals other than halides to which it gave 4 to 6 eV, HSE06 missed 14 measured band gaps by 0.4 eV on average, nearly always too narrow, and 28 edges of absorption by as much, either way."}, "notes": ["The change that spin–orbit coupling makes to the gap is from HSE06 made self-consistent with it.", "Coordinates of k are in the reciprocal axes of the conventional cell."], "structure": {"cell": {"a": 7.058, "b": 9.672, "c": 8.831, "beta": 103.86}, "sites": [["Th", "4e", 0.2072, 0.0345, 0.3727], ["Te", "4e", 0.3463, 0.0937, 0.7811], ["S", "4e", 0.1123, 0.6849, 0.5176], ["O", "4e", 0.0445, 0.6006, 0.3768], ["O", "4e", 0.0534, 0.2329, 0.9202], ["O", "4e", 0.1089, 0.0531, 0.6348], ["O", "4e", 0.2303, 0.699, 0.9835], ["O", "4e", 0.2432, 0.5995, 0.6402], ["O", "4e", 0.3472, 0.2149, 0.2711], ["O", "4e", 0.4643, 0.0611, 0.6146]], "relaxed_in": "r²SCAN", "starting_structure": "a measured one from the Crystallography Open Database"}, "values": {"band_gap_eV": 5.84, "gap_type": "indirect", "valence_top_at": "Γ", "conduction_bottom_at": "zone-boundary point k = (0.5, 0, 0)", "least_direct_gap_eV": 5.89, "least_direct_gap_at": "Γ", "band_gap_with_spin_orbit_eV": 5.76, "least_direct_gap_with_spin_orbit_eV": 5.82}, "ground_state": {"method": "r²SCAN", "program": "dft", "energy_above_hull_meV_per_atom": 0, "band_gap_eV": 4.79, "band_gap_with_spin_orbit_eV": 4.71, "magnetic_order": "none"}, "notes_on_the_results": {"notes": ["The remaining notes are on the crystal's structure and ground state.", "Another structure of this formula, a measured one (COD 4334439) in space group P2_1/c too but with its atoms arranged differently, lies 8 meV per atom above the crystal."]}, "run_times": {"this_property": ["HSE06 single point with band energies (40 atoms, 12 k-points, bands at 6 k-points): 64 s on 16 vCPUs (Intel Xeon).", "HSE06 single point (40 atoms, 8 k-points): 42 s on 16 vCPUs (Intel Xeon).", "HSE06+SOC single point (40 atoms, 8 k-points): 3.5 min on 32 vCPUs (Intel Xeon).", "Together these used 2.4 vCPU-hours."]}}